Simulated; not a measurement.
{"formula": "Cs2NaAsF6", "space_group": "Fm-3m", "property": "electric field gradients and quadrupole couplings", "method": {"name": "r²SCAN", "program": "dft", "known_error": "In our tests on 74 crystals, 83 quadrupole couplings of various elements lay typically 10% from the measured ones, and within 25% four times in five, though small ones can be far off."}, "notes": ["The gradients are for atoms at rest. Vzz is the tensor's principal value of largest size.", "The remaining notes are on the crystal's structure and ground state.", "The gap of a halide in r²SCAN is typically 25 to 35% too narrow, by our tests."], "structure": {"cell": {"a": 8.87}, "sites": [["Cs", "8c", 0.25, 0.25, 0.25], ["Na", "4a", 0, 0, 0], ["As", "4b", 0.5, 0.5, 0.5], ["F", "24e", 0.2662, 0, 0]], "relaxed_in": "r²SCAN", "starting_structure": "a calculated one from the Materials Project"}, "values": {"sites": {"Cs": {"Vzz_1e21_V_per_m2": 0.0}, "Na": {"Vzz_1e21_V_per_m2": 0.0}, "As": {"Vzz_1e21_V_per_m2": 0.0}, "F": {"Vzz_1e21_V_per_m2": 8.27, "asymmetry": 0.0, "Vzz_axis": "along ⟨100⟩ (towards a neighbouring As)"}}}, "ground_state": {"method": "r²SCAN", "program": "dft", "energy_above_hull_meV_per_atom": 52, "magnetic_order": "none"}, "notes_on_the_results": {"notes": ["Among the atoms of F, Vzz lies along 3 different directions.", "By Löwdin's projections, F's p orbital along the axis of Vzz holds 1.78 electrons, and the two across it 1.91 each on average. These counts move charge from anions to cations, so they compare only between sites with like neighbours, and to about 0.03 electron. In our tests an imbalance of under 0.2 electron followed the gradient poorly."]}, "run_times": {"this_property": ["r²SCAN single point with electric field gradients (10 atoms, 6×6×6 k-mesh): 10 s on 4 vCPUs (Intel Xeon).", "r²SCAN single point (10 atoms, 6×6×6 k-mesh): 9 s on 4 vCPUs (Intel Xeon).", "Together these used 76 vCPU-seconds."]}}